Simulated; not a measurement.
{"material": "amorphous SiO₂/largely crystalline HfO₂ with an oxide layer of 50% Ba and 50% In", "family": "dipole layers between amorphous silica and largely crystalline hafnia", "design": {"dopant": "In", "codopant": "Ba", "share": 50}, "added_cations_1e14_per_cm2": {"Ba": 3.63, "In": 3.63}, "method": "Learned potentials made this structure. NEP89 quenched the two films, and PET-MAD relaxed them, and then, with every mass set to 25 u, melted the middle of the stack at 5000 K, held it at 3200 K for 4.5 ps, cooled it to 1400 K in 9 ps and then to 100 K, and relaxed it. r²SCAN at 500 eV (PAW, Γ point, dipole correction) then relaxed it for up to 12 steps, towards 0.12 eV/Å. Atoms tagged 0 stayed where the potentials put them, and those tagged 2 moved as one body. The undoped stacks' and crystalline oxides' values were calculated beforehand in the DFT code, with the same PAW files. A threshold shift is the vacuum step of a blank, which is the same stack with a layer of HfO₂, less this stack's.", "check_against_measurements": "This method missed its check: for six elements, differences between mean shifts were 0.32 V off, where 0.25 was allowed and predicting no change gives 0.44. That supports a large change's direction, and not its size. The other quantities are unchecked. No measured shift was compared for Ba. No measured shift was compared for In.", "limits": "There is no silicon channel, gate metal or fixed charge, and the layer was put at the interface by hand. The potentials have no explicit long-range electrostatics. PET-MAD's energies favour large dipoles more than r²SCAN's do, so it probably exaggerates differences between layers. The slab's free faces can set its gap. The melt's height is fixed by an assumed volume for each oxide, which the added thickness mostly repeats.", "note": "This is one small glass. Its step scatters from glass to glass by 0.6 to 1.2 V, depending on the layer, so only the mean of many is a prediction. A state's shares are as the DFT code divides it among the atoms, and another division would give other shares.", "zero_of_the_shifts": "The blank only adds HfO₂ to HfO₂, which should shift nothing, yet its vacuum step lies 0.26 ± 0.05 V from that of the stack with no layer, for an unknown cause. So the zero of these shifts is unsure by about that much, and those from the blank were mostly more negative than the measured ones.", "threshold_shift_of_all_cells_V": {"mean": -0.942, "standard_error": 0.076, "cells": 127, "mean_from_the_stack_with_no_layer": -0.672}, "r2SCAN": {"vacuum_step_hafnia_less_silica_eV": 0.251, "slab_gap_eV": 2.431, "highest_filled_state_shares": {"Si": 0.06, "O": 0.94, "Hf": 0.0, "In": 0.0, "Ba": 0.0}, "lowest_empty_state_shares": {"Si": 0.03, "O": 0.59, "Hf": 0.05, "In": 0.31, "Ba": 0.02}, "threshold_shift_V": -2.046, "largest_force_left_eV_per_angstrom": 0.284, "dopants": {"Ba": {"effective_coordination_number": 6.04, "oxygen_bond_angstrom": 2.758, "share_of_its_oxygens_on_Si": 0.33, "share_of_its_oxygens_on_Hf": 0.79}, "In": {"effective_coordination_number": 4.4, "oxygen_bond_angstrom": 2.085, "share_of_its_oxygens_on_Si": 0.31, "share_of_its_oxygens_on_Hf": 0.69}}, "Si_O_Si_bridges": 42, "oxygens_on_one_Si": 11, "O_O_bonds": 0}, "structure_from_the_learned_potentials": {"cell_angstrom": [10.5, 10.5, 29.0], "elements": "Si O O Si O O Si O O O O O O O O O O O Si Si O Si O O O O Si Si O O Si O O Si Si O Si O Si Si O O O O Si Si O O O O O O O Si Si O O O Si Si Si O O Si O O O Si O O O Si O O O O Hf O O O O Hf O O O O Hf O O O O O O Hf O Hf O O Hf O O O O Hf Hf Hf Hf Hf O Hf Hf Hf Hf O Hf Hf Hf O Hf O O O O Hf O Hf O O O O O O O O O O Hf O O Hf O Hf O O In O O In O Ba O Ba O O O O Ba In O In O Ba", "tags": "001001101000110110010000100110111011001001111000011011011100100101110101111211211112112222121222212212221121211121221122111221112212122211222112111111111111111111", "positions_angstrom": [[9.808, 4.388, 5.891], [6.827, 3.411, 7.685], [9.661, 6.936, 12.14], [0.954, 9.727, 6.338], [6.502, 7.398, 5.342], [4.814, 6.619, 9.779], [2.966, 4.473, 8.994], [2.878, 5.903, 8.247], [8.649, 7.436, 9.672], [0.759, 0.532, 5.353], [5.803, 4.938, 5.894], [9.678, 7.114, 7.346], [5.039, 5.678, 12.167], [2.376, 9.916, 11.125], [9.866, 4.404, 7.506], [2.985, 8.33, 9.05], [10.476, 3.532, 13.814], [4.779, 7.23, 7.18], [6.358, 0.833, 6.326], [8.686, 0.358, 11.049], [8.28, 4.0, 5.497], [10.03, 7.358, 5.783], [0.396, 3.266, 5.398], [7.738, 0.859, 7.225], [6.242, 4.198, 10.195], [0.888, 8.255, 5.657], [6.811, 3.658, 6.088], [9.669, 7.911, 10.847], [9.534, 1.132, 12.152], [4.859, 0.7, 7.043], [0.013, 3.56, 8.692], [3.02, 7.374, 11.541], [6.017, 3.318, 12.681], [3.263, 0.778, 7.477], [5.814, 3.241, 8.956], [3.04, 4.837, 10.598], [3.914, 7.117, 8.523], [10.159, 9.804, 7.36], [5.723, 0.539, 10.509], [6.037, 6.415, 6.538], [4.265, 3.652, 8.504], [8.979, 1.758, 15.375], [5.91, 1.686, 9.355], [1.597, 3.664, 8.681], [3.954, 6.108, 11.062], [0.844, 1.93, 6.203], [7.196, 6.24, 7.696], [6.655, 10.052, 5.345], [10.175, 5.834, 5.217], [1.96, 2.06, 11.253], [3.521, 4.501, 15.259], [2.39, 1.992, 6.766], [0.704, 8.015, 10.336], [2.926, 0.926, 10.717], [7.415, 8.677, 5.74], [9.104, 9.321, 11.372], [9.858, 3.396, 10.09], [3.09, 0.943, 9.078], [9.21, 0.554, 7.872], [8.287, 7.394, 8.115], [10.194, 2.859, 15.302], [6.299, 2.237, 5.482], [8.869, 8.301, 5.095], [2.257, 8.441, 10.497], [10.222, 1.77, 7.403], [7.628, 5.374, 12.147], [7.129, 0.657, 11.388], [6.283, 4.591, 11.766], [7.6, 8.695, 7.382], [9.075, 0.595, 9.468], [2.43, 9.941, 7.006], [8.296, 6.573, 13.034], [8.265, 9.948, 18.096], [0.462, 8.629, 16.031], [6.286, 5.354, 20.324], [6.259, 9.023, 23.893], [7.912, 5.639, 16.227], [2.985, 7.498, 15.659], [2.761, 9.026, 23.895], [6.85, 1.806, 18.056], [8.586, 7.597, 16.848], [9.99, 8.838, 17.888], [0.915, 5.536, 18.007], [4.505, 6.62, 21.891], [9.395, 2.246, 19.121], [4.395, 5.443, 18.209], [4.504, 2.622, 23.467], [9.757, 6.584, 23.852], [1.007, 9.345, 22.082], [2.757, 3.771, 23.905], [9.892, 5.198, 20.209], [6.255, 1.329, 23.838], [1.171, 2.39, 15.813], [2.758, 10.46, 22.362], [1.0, 1.374, 21.882], [6.259, 10.46, 22.365], [4.503, 1.37, 21.881], [6.487, 7.581, 19.003], [9.758, 10.464, 22.368], [9.759, 9.028, 23.9], [0.792, 0.019, 17.886], [4.508, 9.343, 22.076], [8.008, 1.373, 21.886], [4.509, 7.876, 23.472], [0.853, 1.101, 19.556], [7.981, 0.842, 19.505], [1.005, 2.622, 23.472], [3.051, 1.695, 16.146], [6.252, 3.771, 23.895], [1.089, 6.608, 19.66], [7.999, 6.431, 19.697], [10.162, 4.02, 18.495], [8.01, 7.876, 23.472], [8.268, 5.143, 18.173], [6.256, 5.211, 22.371], [2.756, 5.212, 22.377], [4.704, 6.621, 19.764], [1.361, 2.949, 18.993], [1.008, 7.878, 23.477], [9.755, 1.332, 23.843], [3.75, 8.307, 19.803], [2.666, 0.302, 20.221], [3.565, 1.16, 17.932], [9.757, 5.214, 22.378], [8.011, 6.622, 21.89], [2.353, 9.037, 16.718], [9.664, 7.633, 19.495], [6.126, 0.069, 20.14], [8.008, 4.096, 22.085], [8.011, 9.345, 22.08], [2.797, 5.583, 20.285], [2.758, 6.583, 23.848], [4.412, 1.096, 11.397], [2.753, 1.329, 23.833], [1.006, 4.098, 22.09], [6.26, 6.581, 23.843], [6.989, 1.717, 16.156], [9.755, 10.491, 20.261], [4.503, 4.093, 22.08], [8.006, 2.625, 23.472], [9.755, 3.773, 23.904], [4.328, 10.082, 19.265], [1.494, 8.125, 18.427], [1.003, 6.625, 21.894], [4.299, 6.117, 16.347], [9.745, 4.08, 16.343], [6.908, 3.891, 15.694], [5.21, 3.752, 14.453], [4.53, 9.19, 17.444], [5.238, 9.026, 12.975], [6.22, 6.756, 15.995], [4.027, 3.196, 19.526], [5.465, 9.504, 10.318], [4.983, 1.94, 15.475], [8.853, 6.017, 14.451], [6.912, 10.263, 15.616], [0.977, 5.905, 15.27], [0.2, 2.757, 11.949], [7.411, 7.882, 13.227], [6.664, 8.694, 17.093], [2.745, 10.482, 15.379], [9.19, 9.719, 14.392]]}, "structure_after_r2SCAN": {"cell_angstrom": [10.5, 10.5, 29.0], "elements": "Si O O Si O O Si O O O O O O O O O O O Si Si O Si O O O O Si Si O O Si O O Si Si O Si O Si Si O O O O Si Si O O O O O O O Si Si O O O Si Si Si O O Si O O O Si O O O Si O O O O Hf O O O O Hf O O O O Hf O O O O O O Hf O Hf O O Hf O O O O Hf Hf Hf Hf Hf O Hf Hf Hf Hf O Hf Hf Hf O Hf O O O O Hf O Hf O O O O O O O O O O Hf O O Hf O Hf O O In O O In O Ba O Ba O O O O Ba In O In O Ba", "tags": "001001101000110110010000100110111011001001111000011011011100100101110101111211211112112222121222212212221121211121221122111221112212122211222112111111111111111111", "positions_angstrom": [[9.808, 4.388, 5.891], [6.827, 3.411, 7.685], [9.707, 6.878, 12.106], [0.954, 9.727, 6.338], [6.502, 7.398, 5.342], [4.784, 6.61, 9.797], [2.964, 4.471, 8.985], [2.878, 5.903, 8.247], [8.609, 7.422, 9.676], [0.759, 0.532, 5.353], [5.803, 4.938, 5.894], [9.678, 7.114, 7.346], [5.005, 5.546, 12.152], [2.18, 9.827, 11.039], [9.866, 4.404, 7.506], [2.96, 8.31, 9.032], [10.668, 3.358, 13.693], [4.779, 7.23, 7.18], [6.358, 0.833, 6.326], [8.659, 0.25, 11.008], [8.28, 4.0, 5.497], [10.03, 7.358, 5.783], [0.396, 3.266, 5.398], [7.738, 0.859, 7.225], [6.288, 4.33, 10.076], [0.888, 8.255, 5.657], [6.811, 3.658, 6.088], [9.701, 7.826, 10.803], [9.374, 1.158, 12.106], [4.859, 0.7, 7.043], [0.027, 3.529, 8.657], [2.963, 7.314, 11.535], [6.192, 3.211, 12.416], [3.263, 0.778, 7.477], [5.816, 3.268, 8.958], [3.013, 4.811, 10.585], [3.914, 7.117, 8.523], [10.159, 9.804, 7.36], [5.741, 0.312, 10.251], [6.037, 6.415, 6.538], [4.265, 3.652, 8.504], [9.228, 1.513, 15.221], [5.919, 1.764, 9.464], [1.606, 3.65, 8.644], [3.936, 6.078, 11.075], [0.844, 1.93, 6.203], [7.196, 6.24, 7.696], [6.655, 10.052, 5.345], [10.175, 5.834, 5.217], [2.109, 1.933, 11.334], [3.819, 3.857, 15.298], [2.39, 1.992, 6.766], [0.699, 7.81, 10.211], [2.946, 0.744, 10.693], [7.415, 8.677, 5.74], [9.319, 9.295, 11.331], [9.878, 3.302, 10.044], [3.062, 0.934, 9.068], [9.21, 0.554, 7.872], [8.287, 7.394, 8.115], [10.429, 2.628, 15.141], [6.299, 2.237, 5.482], [8.869, 8.301, 5.095], [2.205, 8.332, 10.458], [10.222, 1.77, 7.403], [7.598, 5.448, 12.086], [7.067, 0.256, 11.263], [6.316, 4.607, 11.664], [7.6, 8.695, 7.382], [9.081, 0.574, 9.456], [2.43, 9.941, 7.006], [8.34, 6.545, 13.017], [8.585, 9.7, 17.82], [0.708, 8.383, 15.806], [6.616, 5.079, 20.04], [6.599, 8.73, 23.603], [8.097, 5.311, 16.096], [3.248, 7.225, 15.425], [3.101, 8.732, 23.604], [7.112, 1.544, 17.884], [8.873, 7.212, 16.804], [10.298, 8.578, 17.752], [1.219, 5.24, 17.718], [4.846, 6.327, 21.6], [9.74, 1.931, 18.838], [4.77, 5.149, 17.954], [4.844, 2.329, 23.176], [10.097, 6.291, 23.561], [1.348, 9.051, 21.791], [3.098, 3.478, 23.614], [10.242, 4.904, 19.932], [6.595, 1.036, 23.547], [1.378, 2.094, 15.635], [3.098, 10.166, 22.071], [1.34, 1.081, 21.591], [6.6, 10.167, 22.074], [4.844, 1.076, 21.591], [6.812, 7.327, 18.782], [10.099, 10.171, 22.077], [10.099, 8.734, 23.609], [1.208, -0.288, 17.633], [4.849, 9.049, 21.785], [8.348, 1.08, 21.595], [4.849, 7.583, 23.181], [1.217, 0.836, 19.303], [8.322, 0.564, 19.278], [1.345, 2.329, 23.181], [3.339, 1.574, 15.87], [6.592, 3.478, 23.604], [1.417, 6.294, 19.394], [8.329, 6.156, 19.426], [10.482, 3.725, 18.259], [8.35, 7.583, 23.182], [8.518, 4.77, 18.002], [6.596, 4.918, 22.08], [3.096, 4.918, 22.087], [5.028, 6.352, 19.503], [1.7, 2.677, 18.741], [1.348, 7.585, 23.186], [10.096, 1.038, 23.552], [4.131, 8.066, 19.409], [3.031, 0.031, 19.908], [3.928, 1.0, 17.6], [10.098, 4.921, 22.088], [8.351, 6.329, 21.599], [2.58, 8.82, 16.475], [10.018, 7.358, 19.32], [6.468, -0.239, 19.861], [8.348, 3.803, 21.794], [8.352, 9.052, 21.789], [3.141, 5.317, 19.992], [3.098, 6.29, 23.557], [4.457, 0.618, 11.312], [3.094, 1.036, 23.542], [1.347, 3.804, 21.799], [6.601, 6.287, 23.552], [7.286, 1.437, 15.993], [10.113, 10.157, 19.932], [4.843, 3.8, 21.789], [8.346, 2.332, 23.181], [10.095, 3.48, 23.613], [4.688, 9.857, 18.938], [1.807, 7.809, 18.15], [1.344, 6.332, 21.603], [4.479, 5.756, 16.105], [9.968, 3.843, 16.154], [7.123, 3.549, 15.542], [5.496, 3.369, 14.248], [4.887, 9.033, 17.071], [5.297, 9.37, 13.832], [6.423, 6.43, 15.806], [4.462, 2.931, 19.265], [5.549, 9.512, 9.442], [5.336, 1.449, 15.057], [8.954, 5.818, 14.322], [7.233, 9.986, 15.445], [1.062, 5.763, 15.078], [0.268, 2.606, 11.831], [7.557, 7.888, 13.3], [6.997, 8.372, 16.904], [3.051, 10.281, 15.123], [9.502, 9.554, 14.175]]}, "run_times": ["melt and quench of 2 cells with the learned potential PET-MAD, 64 runs (162 atoms): 2,210 to 11,181 s each on 4 vCPUs (AMD EPYC, Intel Xeon).", "r²SCAN relaxation, 127 runs (162 atoms): 112 to 1,257 s each on 16 vCPUs (AMD EPYC, Intel Xeon).", "HSE06 single point, 4 runs (162 atoms): 539 to 985 s each on 16 vCPUs (AMD EPYC, Intel Xeon)."]}